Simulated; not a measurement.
{"material": "amorphous Be₀.₇Si₀.₃O₁.₃ on monolayer WS₂", "family": "amorphous insulators on monolayer channels", "design": {"channel": "WS2", "host": "Be", "guest": "Si", "share": 0.3, "nitrogen": 0}, "what": "one periodic stack of amorphous Be₀.₇Si₀.₃O₁.₃ and monolayer WS₂, with two interfaces", "formula": "Be45W12H8O87S24Si19", "method": "A stack is periodic, with one perfect trigonal prismatic sheet of 12 formula units between the two faces of a film of the insulator. The film was melted and quenched alone by the learned potential PET-MAD, with every mass set to 25 u, and four hydrogens on each face, which extra anions balance (two H₂O in an oxide). Restraints kept it within 21 Å, the anions apart, and each hydrogen on an anion near its face. That potential, with D3's dispersion, laid the sheet on the film and set the stack's height. Then r²SCAN+rVV10 relaxed its atoms for up to about eight steps at Γ, and r²SCAN at one other k-point lined up the sheet and the film's middle by the potentials at their atoms. The insulator's edges are medians over 6 cells of the glass alone, which PET-MAD quenched and r²SCAN relaxed. They are from PBE0 with 1/ε∞ of exact exchange, in one snapshot of PET-MAD's zero-point and 300 K vibrations. The sheet is cut from the 2H crystal, as r²SCAN+rVV10 relaxes that. Its edges are the free sheet's in HSE06, each moved as spin–orbit coupling moves r²SCAN's. The code is our DFT code, but for the crystal, the spin–orbit shifts and the glass's ε∞, which are VASP's.", "check_against_measurements": {"summary": "This method failed its check, against 20 barriers for holes by photoemission on MoS₂ and WS₂ of one or more layers. A change of insulator was 1.31 eV off (root mean square), where 0.5 was allowed and predicting no change gives 1.28. The values were 1.0 eV off, and the worst, one each of TiO₂ and ZnO, 2.5 eV. Three changes of channel on silica were 0.95 eV off, against 0.57. Six conduction edges by internal photoemission were from 0.4 eV too low to 1.4 eV too high. These figures are from before hydrogen was tethered to the anions in the melt. The channel's gap, which the barrier for electrons subtracts, is unchecked, as are the density, the permittivity and the bonds.", "properties": {}}, "caveats": ["The barriers rest on the dipoles of the film's faces, which the potential and the assumed amount of hydrogen set, and the standard errors leave that out. The potential feels no long-range field, and nothing keeps a film unpolarised. So a stack's barriers are for the film's middle, between faces whose own can differ by 2 eV. An insulator that is grown on a sheet may meet it quite differently, and its screening of the sheet's gap isn't included.", "A stack has a gap if r²SCAN gives it over 0.3 eV at its one k-point. The others are averaged in, and the mean is unsound if they are the majority.", "By our own rule, a cell is partly crystallised if its cations' strongest Bragg peak is over half a perfect crystal's. Glassy ones have 0.15 to 0.4 of it, and some lie between.", "The hybrid's gaps of these glasses can miss those of real films by about 2 eV either way. Silica's is 9.9 eV against a measured 8.9 (Afanas'ev and Stesmans, 2000).", "The quick quench leaves defects in some films, such as molecules of water, or silicon with under four anions."], "this_stack": {"electron_barrier_ev": 2.697, "hole_barrier_ev": 3.768, "r2scan_gap_at_one_k_point_ev": 2.473}, "mean_of_all_stacks": {"electron_barrier_ev": 2.734, "hole_barrier_ev": 3.732, "percent_with_a_gap": 100.0}, "partly_crystallised": false, "strongest_bragg_peak_of_the_cations": 0.13, "closest_pair_across_without_hydrogen": {"atoms": "S–O", "angstrom": 2.83}, "hydrogens_on_no_anion": 0, "oxygens_with_two_or_more_hydrogens": 0, "silicons_with_under_four_anions": 0, "quench_ps": 15.0, "structure_from_learned_potential": {"lattice_angstrom": [[10.97, 0.0, 0.0], [-5.485, 9.5, 0.0], [0.0, 0.0, 25.708]], "sites_fractional": [["W", 0.1609, 0.6652, 0.0565], ["S", 0.8269, 0.3308, 0.9961], ["S", 0.8268, 0.3315, 0.117], ["W", 0.3281, 0.9986, 0.0563], ["S", 0.9942, 0.6648, 0.9957], ["S", 0.9943, 0.6648, 0.1174], ["W", 0.1613, 0.1653, 0.0564], ["S", 0.8285, 0.8318, 0.9961], ["S", 0.8281, 0.8317, 0.1174], ["W", 0.3289, 0.4988, 0.0566], ["S", 0.993, 0.1648, 0.9964], ["S", 0.9949, 0.1643, 0.1169], ["W", 0.4946, 0.8318, 0.0567], ["S", 0.1614, 0.4979, 0.9962], ["S", 0.1614, 0.4985, 0.117], ["W", 0.4944, 0.3318, 0.0563], ["S", 0.1606, 0.9978, 0.996], ["S", 0.1611, 0.9989, 0.1171], ["W", 0.6611, 0.665, 0.0566], ["S", 0.3282, 0.3327, 0.9957], ["S", 0.3274, 0.3317, 0.1172], ["W", 0.8276, 0.998, 0.0568], ["S", 0.4952, 0.6658, 0.996], ["S", 0.4948, 0.6652, 0.1174], ["W", 0.6603, 0.1644, 0.0565], ["S", 0.3281, 0.8315, 0.9957], ["S", 0.3275, 0.8321, 0.1172], ["W", 0.8276, 0.4983, 0.0564], ["S", 0.4947, 0.1651, 0.9954], ["S", 0.4942, 0.1653, 0.1171], ["W", 0.9945, 0.831, 0.0568], ["S", 0.6611, 0.499, 0.9956], ["S", 0.6609, 0.4985, 0.1172], ["W", 0.9937, 0.331, 0.0569], ["S", 0.6614, 0.998, 0.9958], ["S", 0.6616, 0.9992, 0.1174], ["Be", 0.6453, 0.078, 0.4162], ["O", 0.1526, 0.3754, 0.2886], ["O", 0.2982, 0.1956, 0.5375], ["O", 0.5885, 0.9304, 0.735], ["Be", 0.5174, 0.7755, 0.3177], ["O", 0.7867, 0.869, 0.7102], ["O", 0.4709, 0.2747, 0.47], ["O", 0.6384, 0.5686, 0.7342], ["Si", 0.6168, 0.6628, 0.8525], ["O", 0.7111, 0.1716, 0.5734], ["Be", 0.5776, 0.0584, 0.843], ["Be", 0.6633, 0.0256, 0.5938], ["Be", 0.0994, 0.4942, 0.8514], ["O", 0.4646, 0.0793, 0.532], ["O", 0.3914, 0.7847, 0.6686], ["Be", 0.2763, 0.3172, 0.3957], ["O", 0.3555, 0.7769, 0.7726], ["O", 0.3667, 0.2439, 0.3797], ["O", 0.8067, 0.4691, 0.7651], ["Be", 0.3626, 0.0625, 0.6667], ["O", 0.3267, 0.46, 0.3587], ["Si", 0.4886, 0.7494, 0.5458], ["O", 0.5426, 0.6893, 0.7982], ["Be", 0.8269, 0.4207, 0.711], ["O", 0.1328, 0.5297, 0.3591], ["Be", 0.0432, 0.7178, 0.6724], ["O", 0.9031, 0.4274, 0.5526], ["Be", 0.4934, 0.5672, 0.756], ["O", 0.5395, 0.5783, 0.4299], ["Si", 0.0609, 0.5434, 0.4124], ["Be", 0.3994, 0.1587, 0.5118], ["O", 0.3668, 0.4296, 0.7894], ["O", 0.6123, 0.2034, 0.4024], ["O", 0.4874, 0.4743, 0.5299], ["O", 0.0279, 0.1126, 0.2519], ["O", 0.1838, 0.8806, 0.7968], ["O", 0.3682, 0.9965, 0.7204], ["O", 0.7331, 0.9958, 0.6382], ["Be", 0.859, 0.2401, 0.8523], ["Be", 0.5798, 0.5403, 0.6756], ["Be", 0.3701, 0.3285, 0.5003], ["O", 0.9343, 0.7748, 0.6597], ["O", 0.4549, 0.0634, 0.8217], ["Si", 0.5861, 0.5979, 0.4894], ["Be", 0.7471, 0.3639, 0.3987], ["O", 0.5503, 0.9137, 0.5575], ["Si", 0.7581, 0.5836, 0.7761], ["O", 0.7257, 0.8093, 0.878], ["O", 0.5891, 0.3393, 0.5812], ["O", 0.1399, 0.1732, 0.8981], ["Be", 0.7825, 0.0476, 0.3309], ["Be", 0.2895, 0.6537, 0.3522], ["O", 0.3679, 0.7093, 0.5006], ["Si", 0.9521, 0.1332, 0.42], ["Be", 0.3066, 0.5018, 0.3008], ["O", 0.235, 0.3013, 0.6203], ["O", 0.9841, 0.2191, 0.4765], ["O", 0.6524, 0.4336, 0.3941], ["O", 0.0845, 0.5735, 0.8063], ["O", 0.4293, 0.6472, 0.5947], ["O", 0.8718, 0.191, 0.3022], ["Si", 0.2536, 0.2669, 0.7724], ["O", 0.1065, 0.9765, 0.3201], ["O", 0.8758, 0.0947, 0.8611], ["O", 0.401, 0.7162, 0.3949], ["O", 0.432, 0.5544, 0.6887], ["Be", 0.4185, 0.8669, 0.7207], ["O", 0.6073, 0.9452, 0.3171], ["Be", 0.8199, 0.6755, 0.6172], ["Be", 0.091, 0.745, 0.4762], ["O", 0.135, 0.4949, 0.4587], ["O", 0.2442, 0.5139, 0.8673], ["Be", 0.7307, 0.9438, 0.8615], ["Si", 0.7258, 0.9774, 0.7019], ["Be", 0.2683, 0.1905, 0.594], ["O", 0.9349, 0.8368, 0.246], ["O", 0.3612, 0.6636, 0.2982], ["O", 0.2532, 0.0927, 0.6415], ["Si", 0.9415, 0.9137, 0.6879], ["O", 0.3065, 0.1569, 0.7821], ["Si", 0.1354, 0.358, 0.4861], ["O", 0.6936, 0.5746, 0.8326], ["Be", 0.9083, 0.1341, 0.646], ["O", 0.7933, 0.0942, 0.3976], ["Be", 0.5817, 0.4751, 0.5766], ["Be", 0.9348, 0.8488, 0.4271], ["Si", 0.3615, 0.6346, 0.6525], ["Be", 0.9494, 0.457, 0.7801], ["O", 0.8972, 0.4376, 0.4115], ["O", 0.4841, 0.5493, 0.8851], ["O", 0.9733, 0.3806, 0.8848], ["Be", 0.7519, 0.7867, 0.3506], ["O", 0.0072, 0.9563, 0.835], ["O", 0.8888, 0.665, 0.5652], ["Be", 0.4325, 0.7971, 0.4449], ["O", 0.2663, 0.3456, 0.4611], ["Si", 0.3368, 0.025, 0.7805], ["Si", 0.0371, 0.8802, 0.7876], ["O", 0.5934, 0.7039, 0.3409], ["O", 0.0885, 0.25, 0.3841], ["O", 0.9051, 0.7309, 0.7743], ["Si", 0.0041, 0.2453, 0.2645], ["O", 0.6603, 0.5915, 0.6208], ["Si", 0.5808, 0.3094, 0.6445], ["Be", 0.7034, 0.5899, 0.4146], ["Be", 0.1628, 0.1599, 0.6636], ["O", 0.0283, 0.61, 0.63], ["Be", 0.5102, 0.8229, 0.7933], ["O", 0.6175, 0.7427, 0.5173], ["Si", 0.9843, 0.5855, 0.5694], ["Be", 0.0853, 0.5458, 0.679], ["O", 0.1958, 0.5121, 0.6488], ["Be", 0.9197, 0.2703, 0.741], ["O", 0.2243, 0.2712, 0.7113], ["Be", 0.4688, 0.6106, 0.3822], ["O", 0.7343, 0.3908, 0.6668], ["Be", 0.8653, 0.2894, 0.5789], ["O", 0.5112, 0.1403, 0.6398], ["O", 0.9987, 0.0531, 0.6514], ["Be", 0.3664, 0.4967, 0.8455], ["O", 0.5373, 0.9573, 0.4534], ["Si", 0.0287, 0.109, 0.8503], ["Be", 0.524, 0.9936, 0.5106], ["O", 0.9719, 0.2648, 0.6106], ["O", 0.8164, 0.7338, 0.3917], ["O", 0.1273, 0.7069, 0.4246], ["O", 0.8615, 0.1367, 0.7097], ["O", 0.8959, 0.2982, 0.7958], ["O", 0.5978, 0.9325, 0.8382], ["Be", 0.2033, 0.5911, 0.5123], ["O", 0.1191, 0.6873, 0.7143], ["Si", 0.9802, 0.9691, 0.2854], ["Be", 0.3378, 0.3747, 0.6705], ["O", 0.6997, 0.19, 0.8709], ["Si", 0.5091, 0.2804, 0.4088], ["O", 0.9921, 0.8036, 0.4765], ["O", 0.9657, 0.4165, 0.7133], ["O", 0.1745, 0.4373, 0.5427], ["Be", 0.138, 0.3728, 0.6047], ["O", 0.9805, 0.3045, 0.2093], ["Be", 0.8696, 0.7004, 0.5083], ["O", 0.1076, 0.2203, 0.8032], ["O", 0.1153, 0.6715, 0.5274], ["Be", 0.1908, 0.7035, 0.7709], ["O", 0.8425, 0.9361, 0.322], ["O", 0.7328, 0.5994, 0.4812], ["O", 0.0584, 0.9667, 0.7334], ["O", 0.4822, 0.3668, 0.6691], ["Be", 0.5744, 0.1817, 0.5728], ["Be", 0.1439, 0.3877, 0.3512], ["O", 0.9637, 0.9974, 0.4272], ["H", 0.1761, 0.0621, 0.3366], ["H", 0.8846, 0.8352, 0.215], ["H", 0.5754, 0.9944, 0.2953], ["H", 0.9919, 0.3971, 0.2104], ["H", 0.1497, 0.1077, 0.9204], ["H", 0.9873, 0.3715, 0.921], ["H", 0.6821, 0.2672, 0.8726], ["H", 0.2636, 0.5252, 0.9041]]}, "structure_after_r2scan": {"lattice_angstrom": [[10.97, 0.0, 0.0], [-5.485, 9.5, 0.0], [0.0, 0.0, 25.708]], "sites_fractional": [["W", 0.1566, 0.674, 0.0573], ["S", 0.8217, 0.3395, 0.9966], ["S", 0.8223, 0.3401, 0.1182], ["W", 0.3237, 0.0066, 0.0573], ["S", 0.9896, 0.6733, 0.9962], ["S", 0.9896, 0.673, 0.1185], ["W", 0.1564, 0.1734, 0.057], ["S", 0.8234, 0.8397, 0.9965], ["S", 0.8229, 0.8395, 0.1185], ["W", 0.324, 0.5069, 0.0575], ["S", 0.9881, 0.1727, 0.9965], ["S", 0.9898, 0.1719, 0.1177], ["W", 0.4896, 0.8397, 0.0576], ["S", 0.157, 0.507, 0.9968], ["S", 0.1566, 0.5069, 0.1181], ["W", 0.4899, 0.34, 0.0572], ["S", 0.1564, 0.0056, 0.9966], ["S", 0.1566, 0.007, 0.1183], ["W", 0.6562, 0.6731, 0.0573], ["S", 0.3239, 0.3408, 0.9962], ["S", 0.3228, 0.3395, 0.1184], ["W", 0.8226, 0.0059, 0.0574], ["S", 0.4901, 0.6741, 0.9964], ["S", 0.49, 0.6732, 0.1186], ["W", 0.656, 0.1728, 0.0574], ["S", 0.3236, 0.84, 0.9962], ["S", 0.3229, 0.84, 0.1186], ["W", 0.8228, 0.5068, 0.0572], ["S", 0.49, 0.1733, 0.9961], ["S", 0.4897, 0.1733, 0.1184], ["W", 0.9895, 0.8394, 0.0575], ["S", 0.6563, 0.5068, 0.996], ["S", 0.6562, 0.5065, 0.1183], ["W", 0.9889, 0.3392, 0.0576], ["S", 0.656, 0.0059, 0.9962], ["S", 0.6565, 0.0066, 0.1186], ["Be", 0.6468, 0.0769, 0.416], ["O", 0.1549, 0.3745, 0.2884], ["O", 0.2981, 0.1925, 0.5363], ["O", 0.5886, 0.9288, 0.7342], ["Be", 0.5218, 0.7756, 0.3154], ["O", 0.7863, 0.8649, 0.7087], ["O", 0.4735, 0.2755, 0.4694], ["O", 0.6398, 0.5665, 0.734], ["Si", 0.6183, 0.6601, 0.8525], ["O", 0.7133, 0.1705, 0.5726], ["Be", 0.5765, 0.0546, 0.8435], ["Be", 0.6642, 0.0246, 0.5934], ["Be", 0.0993, 0.487, 0.852], ["O", 0.468, 0.0802, 0.5311], ["O", 0.3912, 0.7824, 0.6682], ["Be", 0.2808, 0.3193, 0.3951], ["O", 0.3552, 0.7718, 0.7724], ["O", 0.3686, 0.2433, 0.3792], ["O", 0.8079, 0.4674, 0.7644], ["Be", 0.364, 0.0595, 0.6663], ["O", 0.3297, 0.46, 0.3582], ["Si", 0.4897, 0.7481, 0.5455], ["O", 0.5455, 0.6878, 0.7978], ["Be", 0.8279, 0.4172, 0.7106], ["O", 0.1355, 0.5304, 0.3585], ["Be", 0.0457, 0.7151, 0.6726], ["O", 0.9056, 0.4255, 0.5522], ["Be", 0.4949, 0.5645, 0.7564], ["O", 0.5407, 0.5771, 0.4297], ["Si", 0.0625, 0.543, 0.4116], ["Be", 0.4011, 0.1579, 0.5107], ["O", 0.3673, 0.4272, 0.7892], ["O", 0.6137, 0.2023, 0.4017], ["O", 0.4871, 0.4726, 0.5299], ["O", 0.0277, 0.1121, 0.2517], ["O", 0.1845, 0.8817, 0.7975], ["O", 0.3663, 0.9924, 0.7201], ["O", 0.7346, 0.9953, 0.6377], ["Be", 0.8555, 0.2355, 0.8525], ["Be", 0.5816, 0.5385, 0.6756], ["Be", 0.3704, 0.3268, 0.4997], ["O", 0.9364, 0.7717, 0.6598], ["O", 0.4568, 0.0621, 0.8204], ["Si", 0.5866, 0.5958, 0.4893], ["Be", 0.7487, 0.363, 0.3978], ["O", 0.551, 0.9124, 0.5572], ["Si", 0.7596, 0.5818, 0.7759], ["O", 0.7271, 0.8067, 0.8778], ["O", 0.5893, 0.3374, 0.5811], ["O", 0.1393, 0.1757, 0.897], ["Be", 0.784, 0.0476, 0.3301], ["Be", 0.2924, 0.6545, 0.3511], ["O", 0.369, 0.7083, 0.5004], ["Si", 0.9541, 0.1332, 0.4198], ["Be", 0.3087, 0.5012, 0.3001], ["O", 0.2386, 0.3001, 0.6193], ["O", 0.9858, 0.2185, 0.4765], ["O", 0.6547, 0.4335, 0.3935], ["O", 0.0845, 0.5663, 0.8066], ["O", 0.4309, 0.6461, 0.5944], ["O", 0.8741, 0.1918, 0.3027], ["Si", 0.2533, 0.2651, 0.7717], ["O", 0.1116, 0.9808, 0.3204], ["O", 0.8738, 0.0911, 0.8602], ["O", 0.4009, 0.7143, 0.395], ["O", 0.4333, 0.5524, 0.688], ["Be", 0.4181, 0.8636, 0.7207], ["O", 0.6098, 0.9447, 0.3156], ["Be", 0.8211, 0.6722, 0.6175], ["Be", 0.0916, 0.7451, 0.4763], ["O", 0.1361, 0.4945, 0.4582], ["O", 0.2434, 0.5058, 0.8679], ["Be", 0.73, 0.9403, 0.8613], ["Si", 0.726, 0.9746, 0.7014], ["Be", 0.2694, 0.1873, 0.593], ["O", 0.94, 0.8359, 0.2484], ["O", 0.3653, 0.6634, 0.2976], ["O", 0.2553, 0.0903, 0.6407], ["Si", 0.9422, 0.9108, 0.6874], ["O", 0.3083, 0.1567, 0.7814], ["Si", 0.137, 0.3579, 0.4856], ["O", 0.695, 0.5716, 0.8325], ["Be", 0.91, 0.1316, 0.6455], ["O", 0.7946, 0.0933, 0.3978], ["Be", 0.5813, 0.4734, 0.5768], ["Be", 0.935, 0.8482, 0.4277], ["Si", 0.3628, 0.6326, 0.6523], ["Be", 0.9477, 0.4522, 0.7805], ["O", 0.8989, 0.4353, 0.4105], ["O", 0.4854, 0.5464, 0.8847], ["O", 0.9738, 0.373, 0.885], ["Be", 0.7543, 0.7878, 0.3507], ["O", 0.0061, 0.955, 0.8347], ["O", 0.889, 0.6613, 0.5653], ["Be", 0.4332, 0.7955, 0.4447], ["O", 0.2683, 0.346, 0.4605], ["Si", 0.3366, 0.0235, 0.7802], ["Si", 0.0376, 0.8793, 0.7876], ["O", 0.5961, 0.7048, 0.3408], ["O", 0.089, 0.2503, 0.3838], ["O", 0.9063, 0.7293, 0.7742], ["Si", 0.0052, 0.2457, 0.2643], ["O", 0.6613, 0.5903, 0.6206], ["Si", 0.5831, 0.3075, 0.6446], ["Be", 0.7043, 0.5892, 0.4142], ["Be", 0.1645, 0.1568, 0.6629], ["O", 0.0305, 0.6078, 0.6299], ["Be", 0.5094, 0.8186, 0.7938], ["O", 0.6188, 0.7413, 0.517], ["Si", 0.9859, 0.5834, 0.5693], ["Be", 0.0857, 0.541, 0.679], ["O", 0.1972, 0.5094, 0.6486], ["Be", 0.9186, 0.2654, 0.7415], ["O", 0.2247, 0.2688, 0.7104], ["Be", 0.4708, 0.6112, 0.382], ["O", 0.7386, 0.3915, 0.6654], ["Be", 0.8678, 0.2876, 0.5785], ["O", 0.514, 0.1385, 0.6403], ["O", 0.0004, 0.05, 0.6506], ["Be", 0.3661, 0.4905, 0.8461], ["O", 0.5392, 0.956, 0.4531], ["Si", 0.0276, 0.1078, 0.8496], ["Be", 0.5255, 0.9924, 0.5102], ["O", 0.9738, 0.2625, 0.6103], ["O", 0.8176, 0.7338, 0.392], ["O", 0.1263, 0.7058, 0.4247], ["O", 0.8635, 0.1323, 0.71], ["O", 0.8897, 0.2928, 0.7958], ["O", 0.5965, 0.9285, 0.8382], ["Be", 0.2042, 0.5905, 0.5118], ["O", 0.1192, 0.682, 0.7146], ["Si", 0.9835, 0.9708, 0.286], ["Be", 0.3398, 0.3725, 0.6699], ["O", 0.6972, 0.1844, 0.8727], ["Si", 0.5116, 0.28, 0.4082], ["O", 0.9908, 0.8017, 0.4769], ["O", 0.9661, 0.4116, 0.7132], ["O", 0.1761, 0.4369, 0.5423], ["Be", 0.14, 0.3708, 0.6042], ["O", 0.9807, 0.3073, 0.2101], ["Be", 0.8691, 0.6973, 0.5087], ["O", 0.1064, 0.2181, 0.802], ["O", 0.1163, 0.6703, 0.5272], ["Be", 0.1909, 0.694, 0.7706], ["O", 0.8453, 0.9371, 0.3224], ["O", 0.7329, 0.5962, 0.4812], ["O", 0.0583, 0.9649, 0.7332], ["O", 0.4845, 0.3648, 0.6692], ["Be", 0.5779, 0.1825, 0.5716], ["Be", 0.1449, 0.3873, 0.3506], ["O", 0.9675, 0.9981, 0.4268], ["H", 0.1765, 0.065, 0.339], ["H", 0.8869, 0.8283, 0.2176], ["H", 0.5738, 0.9944, 0.2959], ["H", 0.9924, 0.3998, 0.2127], ["H", 0.1487, 0.1123, 0.9205], ["H", 0.9952, 0.3554, 0.9195], ["H", 0.6788, 0.261, 0.8764], ["H", 0.2635, 0.5202, 0.9047]]}, "definitions": "The barrier for holes is the channel's valence edge less the insulator's, and that for electrons is the insulator's conduction edge less the channel's. By our own rule, the glass's valence edge passes over one filled level for every 20 anions, which in oxides usually puts it 0.2 to 0.7 eV under the highest, and with nitrogen can put it further. Its conduction edge passes over up to as many empty levels that are spread over fewer than ten atoms.", "run_times": ["r²SCAN and HSE06 on the channel in our DFT code, 2 runs (3 to 12 atoms): 22 to 28 s each on 16 vCPUs (AMD EPYC, Intel Xeon).", "melt, quench and vibrations of the glass with PET-MAD, 6 runs (138 atoms): 3,272 to 3,628 s each on 4 vCPUs (AMD EPYC).", "r²SCAN relaxation of the glass in our DFT code, 6 runs (138 atoms): 117 to 315 s each on 16 vCPUs (AMD EPYC).", "levels of the glass in our DFT code, once with HSE06 and twice with dielectric-dependent PBE0, 6 runs (138 atoms): 166 to 280 s each on 16 vCPUs (AMD EPYC, Intel Xeon).", "melt and quench of the film with PET-MAD, 16 runs (159 atoms): 1,668 to 4,202 s each on 4 vCPUs (AMD EPYC, Intel Xeon).", "relaxation of the sheet on the film with PET-MAD and D3, 16 runs (195 atoms): 290 to 954 s each on 4 vCPUs (AMD EPYC, Intel Xeon).", "r²SCAN+rVV10 relaxation of the stack in our DFT code, 16 runs (195 atoms): 58 to 148 s each on 16 vCPUs (AMD EPYC, Intel Xeon)."]}